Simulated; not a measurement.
{"formula": "Pd7Cu2", "space_group": "P-31m", "property": "relaxed structure and formation energy", "method": {"name": "r²SCAN", "program": "dft", "known_error": "On alloys and other crystals with few anions or none in our tests, it missed measured formation enthalpies by 0.05 eV per atom and volumes by 1.5% on average. Its competing phases and elements may have used any of our builds. Put on one zero, their energies agreed within 0.13 meV per atom in nine of ten, but about one magnetic run in fifty ended in another state."}, "notes": ["A learned potential took the relaxation's first steps, and DFT finished it. No distortion of lower symmetry was looked for, except any that an order of spins or orbitals brings, so the crystal may be unstable against one.", "The hull is built from a list of measured and predicted phases of these elements, in the same method. Most of those were relaxed by a learned potential and then loosely by DFT, which in a few left the potential's cell as it was.", "In our tests the cohesive energies of 22 transition metals missed by 0.4 eV per atom on average, and a compound carries its elements' errors in proportion.", "The states at the Fermi level are averaged over about 0.1 eV.", "A label such as Pd1 counts that element's sites, in the structure's order.", "The formation energy is relative to fcc Pd (ferromagnetic in r²SCAN, unlike the real metal; the moments lower that metal by about 10 meV per Pd atom) and fcc Cu."], "values": {"formation_energy_eV_per_atom": -0.042, "energy_above_hull_meV_per_atom": 13, "cohesive_energy_eV_per_atom": 4.1, "band_gap_eV": 0.0, "states_at_fermi_level_per_eV_per_atom": 1.26, "unenhanced_sommerfeld_coefficient_mJ_per_K2_per_mol_of_atoms": 2.97, "density_g_per_cm3": 11.29, "volume_Å3_per_atom": 14.25, "magnetic_order": "none", "dimensions_of_bonding": 3, "is_polar": false, "nearest_neighbours_Å": {"Pd–Cu": 2.67, "Pd–Pd": 2.68}, "neighbours": {"Pd1": "6 Pd at 2.68 Å and 6 Cu at 2.73 Å [cuboctahedron]", "Pd2": "2 Cu at 2.67 Å and 10 Pd at 2.68 to 2.81 Å [cuboctahedron]", "Cu": "9 Pd (6 at 2.67 and 3 at 2.73 Å) and 3 Cu at 2.73 Å [cuboctahedron]"}, "lowest_mixture_of_other_formulas": [{"formula": "Pd", "share_of_atoms": 0.556}, {"formula": "PdCu", "space_group": "Pm-3m", "share_of_atoms": 0.444, "formation_energy_eV_per_atom": -0.124, "structure_is_from": "the Materials Project"}], "energy_above_that_mixture_meV_per_atom": 13}, "structure": {"cell": {"a": 4.721, "c": 6.644}, "sites": [["Pd", "1a", 0, 0, 0], ["Pd", "6k", 0.3362, 0, 0.3259], ["Cu", "2c", "1/3", "2/3", 0]], "relaxed_in": "r²SCAN", "before_relaxation": {"source": "a guess, made by putting other elements into a known structure and scaling its cell", "space_group": "P-31m", "cell": {"a": 4.759, "c": 6.793}, "sites": [["Pd", "1a", 0, 0, 0], ["Pd", "6k", 0.3343, 0, 0.3244], ["Cu", "2c", "1/3", "2/3", 0]]}}, "notes_on_the_results": {"notes": ["Another structure of this formula, one built by analogy with a form of Pd₄Pt₃Cu₂, in space group C2/m, lies 7 meV per atom below the crystal. That structure has a formation energy of −0.049 eV per atom and 14.2 Å³ per atom, and is listed with 9 atoms in its primitive cell. On its own mesh of k-points, that structure's gap is zero in r²SCAN.", "No lower state came from starting with parallel or opposed spins. The first, coarse run had moments, which died in the relaxation."]}, "run_times": {"relaxation_and_ground_state": ["The learned potential PET-MAD, first guess at the structure, which DFT may not use (9 atoms): 17 s on 4 vCPUs (AMD EPYC).", "r²SCAN single point, 8 runs (9 atoms): from 12 s (294 k-points, light settings) to 38 s (294 k-points, spin-polarised, light settings) on 4 vCPUs (Intel Xeon), summing to 3.6 min.", "r²SCAN single point, 3 runs (spin-polarised, light settings): from 11 s (18 atoms, 147 k-points) to 31 s (9 atoms, 294 k-points) on 16 vCPUs, summing to 62 s.", "r²SCAN relaxation, 3 runs (9 atoms): from 7 s (648 k-points, 5 steps) to 21 s (384 k-points, spin-polarised, 4 steps) on 16 vCPUs, summing to 38 s.", "r²SCAN single point with band energies (9 atoms, 384 k-points, bands at 185 k-points): 14 s on 16 vCPUs (Intel Xeon).", "Together these used 46 vCPU-minutes."]}}